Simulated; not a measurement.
{"formula": "NbMn4Sn", "space_group": "F-43m", "property": "magnetic ground state among collinear orders", "method": {"name": "r²SCAN", "program": "dft", "known_error": "On metals of V to Ni other than oxides and halides in our tests, it told rightly whether a magnet has a net moment or is an antiferromagnet in 82 of 96, made strong magnets' net moments 14% too large on average, and gave moments to 13 of 22 that have no magnetic order. Its competing phases and elements may have used any of our builds. Put on one zero, their energies agreed within 0.13 meV per atom in nine of ten, but about one magnetic run in fifty ended in another state."}, "notes": ["The moments are spins alone, and a site's is that within a sphere whose radius is about 0.4 of its atom's shortest bond.", "The values with spin–orbit coupling rest on a further run, with no atom moved and the spins started along c. All the others leave it out.", "Plain r²SCAN's moments in the antiferromagnetic metals that we tested were about right where the measured ones are large, but 1 to 2 μB too high where those are about 2 μB or less. Plain r²SCAN also gives moments, small or large, to many metals that have no magnetic order."], "caution": "Some of these results are doubtful; see the notes after them.", "values": {"magnetic_order": "antiferromagnetic", "kind_of_order_is_decided_in_this_method": true, "net_moment_μB_per_formula_unit": 0.0, "site_moments_μB": {"Mn": [2.76, -2.76]}, "with_spin_orbit": {"sizes_of_spin_moments_μB": {"Mn": 2.75}}, "without_it_on_the_same_k_points": {"sizes_of_spin_moments_μB": {"Mn": 2.76}}, "list_of_orders": [{"order": "the ground state's order (spins opposed in 1/3 of the Mn–Mn pairs at 2.49 Å and 2/3 at 4.32 Å)", "energy_meV_per_magnetic_atom": -168}, {"order": "spins opposed in 2/3 of the Mn–Mn pairs at 2.49 Å and 1/3 at 4.32 Å", "energy_meV_per_magnetic_atom": -120}, {"order": "spins opposed in 2/3 of the Mn–Mn pairs at 2.49 Å and 2/3 at 4.32 Å", "energy_meV_per_magnetic_atom": -85}, {"order": "Mn opposed to Nb (spins opposed in none of the Mn–Mn pairs at 2.49 Å, all of the Mn–Nb pairs at 2.93 Å and none of the Mn–Mn pairs at 4.32 Å) (1.0 μB on Nb)", "energy_meV_per_magnetic_atom": 0}]}, "structure": {"cell": {"a": 7.056}, "sites": [["Nb", "4a", 0, 0, 0], ["Mn", "16e", 0.6248, 0.6248, 0.6248], ["Sn", "4c", 0.25, 0.25, 0.25]], "relaxed_in": "r²SCAN", "starting_structure": "a calculated one from the Alexandria database"}, "ground_state": {"method": "r²SCAN", "program": "dft", "energy_above_hull_meV_per_atom": 111}, "notes_on_the_results": {"notes": ["By their coarse meshes of k-points, the list's energies can be several meV off.", "Spins are opposed in 1/3 of the Mn–Mn pairs at 2.49 Å. The spins form (100) layers 1.8 Å apart, two up and two down.", "This is the lowest state found from 24 collinear starts. The list's distances and energies, per Mn, are from rougher runs with fewer k-points, on one structure close to the final one. With the two compared states relaxed and with the full k-points, this state lies 162 meV per Mn below the state that parallel spins led to. Some spins of a parallel start turned over by themselves, so there is no relaxed parallel state to compare with. The list leaves out further states, from −74 up.", "In its magnetic order, a distortion shifts atoms by up to 0.04 Å, which is averaged out in the structure that is given."]}}